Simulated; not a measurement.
{"material": "amorphous Si₀.₇Zr₀.₃O₁.₄₅N₀.₃₆ on monolayer WSe₂", "family": "amorphous insulators on monolayer channels", "design": {"channel": "WSe2", "host": "Si", "guest": "Zr", "share": 0.3, "nitrogen": 0.2}, "what": "band alignment of amorphous Si₀.₇Zr₀.₃O₁.₄₅N₀.₃₆ and monolayer WSe₂, as the mean of 16 stacks", "method": "A stack is periodic, with one perfect trigonal prismatic sheet of 12 formula units between the two faces of a film of the insulator. The film was melted and quenched alone by the learned potential PET-MAD, with every mass set to 25 u, and four hydrogens on each face, which extra anions balance (two H₂O in an oxide). Restraints kept it within 21 Å, the anions apart, and each hydrogen on an anion near its face. That potential, with D3's dispersion, laid the sheet on the film and set the stack's height. Then r²SCAN+rVV10 relaxed its atoms for up to about eight steps at Γ, and r²SCAN at one other k-point lined up the sheet and the film's middle by the potentials at their atoms. The insulator's edges are medians over 6 cells of the glass alone, which PET-MAD quenched and r²SCAN relaxed. They are from PBE0 with 1/ε∞ of exact exchange, in one snapshot of PET-MAD's zero-point and 300 K vibrations. The sheet is cut from the 2H crystal, as r²SCAN+rVV10 relaxes that. Its edges are the free sheet's in HSE06, each moved as spin–orbit coupling moves r²SCAN's. The code is our DFT code, but for the crystal, the spin–orbit shifts and the glass's ε∞, which are VASP's. The optical permittivity is from r²SCAN in VASP.", "check_against_measurements": {"summary": "This method failed its check, against 20 barriers for holes by photoemission on MoS₂ and WS₂ of one or more layers. A change of insulator was 1.31 eV off (root mean square), where 0.5 was allowed and predicting no change gives 1.28. The values were 1.0 eV off, and the worst, one each of TiO₂ and ZnO, 2.5 eV. Three changes of channel on silica were 0.95 eV off, against 0.57. Six conduction edges by internal photoemission were from 0.4 eV too low to 1.4 eV too high. These figures are from before hydrogen was tethered to the anions in the melt. The channel's gap, which the barrier for electrons subtracts, is unchecked, as are the density, the permittivity and the bonds.", "properties": {}}, "caveats": ["The barriers rest on the dipoles of the film's faces, which the potential and the assumed amount of hydrogen set, and the standard errors leave that out. The potential feels no long-range field, and nothing keeps a film unpolarised. So a stack's barriers are for the film's middle, between faces whose own can differ by 2 eV. An insulator that is grown on a sheet may meet it quite differently, and its screening of the sheet's gap isn't included.", "A stack has a gap if r²SCAN gives it over 0.3 eV at its one k-point. The others are averaged in, and the mean is unsound if they are the majority.", "By our own rule, a cell is partly crystallised if its cations' strongest Bragg peak is over half a perfect crystal's. Glassy ones have 0.15 to 0.4 of it, and some lie between.", "The hybrid's gaps of these glasses can miss those of real films by about 2 eV either way. Silica's is 9.9 eV against a measured 8.9 (Afanas'ev and Stesmans, 2000).", "The quick quench leaves defects in some films, such as molecules of water, or silicon with under four anions."], "against_photoemission": "This very pair wasn't compared. In the check's SiO₂ on multilayer WSe₂, the insulator's conduction edge over the channel's valence edge is 0.41 eV below one group's measured value. Nitrogen moves the valence edge, and this design may miss by another amount.", "percent_of_stacks_with_a_gap": 93.75, "channel_gap_ev": 1.763, "values": {"electron_barrier_ev": 1.341, "hole_barrier_ev": 3.385, "insulator_gap_ev": 6.489, "density_g_cm3": 3.084, "optical_permittivity": 2.975}, "standard_errors_of_sampling": {"electron_barrier_ev": 0.148, "hole_barrier_ev": 0.159, "insulator_gap_ev": 0.19, "density_g_cm3": 0.045, "optical_permittivity": 0.052}, "standard_deviation_between_stacks_ev": 0.411, "with_the_glass_edges_from": {"r2scan": {"electron_barrier_ev": 0.603, "hole_barrier_ev": 1.858}, "hse06": {"electron_barrier_ev": 0.804, "hole_barrier_ev": 2.501}, "dielectric_dependent_pbe0_at_rest": {"electron_barrier_ev": 1.454, "hole_barrier_ev": 3.423}}, "partly_crystallised_but_counted_with_the_rest": {"stacks": "0 of 16", "cells_of_the_glass": "0 of 6"}, "estimate_for_four_sheets": {"how": "No such stack was calculated. Four free sheets' edges are placed by the potentials at their outermost sheet's atoms, in the monolayer's line-up. They are from a 6×6 k-mesh, which can widen the gap by about 0.1 eV.", "electron_barrier_ev": 1.457, "hole_barrier_ev": 3.442, "channel_gap_ev": 1.59}, "definitions": "The barrier for holes is the channel's valence edge less the insulator's, and that for electrons is the insulator's conduction edge less the channel's. By our own rule, the glass's valence edge passes over one filled level for every 20 anions, which in oxides usually puts it 0.2 to 0.7 eV under the highest, and with nitrogen can put it further. Its conduction edge passes over up to as many empty levels that are spread over fewer than ten atoms.", "run_times": ["r²SCAN and HSE06 on the channel in our DFT code, 2 runs (3 to 12 atoms): 24 to 45 s each on 16 vCPUs (AMD EPYC, Intel Xeon).", "melt, quench and vibrations of the glass with PET-MAD, 6 runs (113 atoms): 938 to 1,040 s each on 4 vCPUs (Intel Xeon).", "r²SCAN relaxation of the glass in our DFT code, 6 runs (113 atoms): 189 to 367 s each on 16 vCPUs (AMD EPYC).", "levels of the glass in our DFT code, once with HSE06 and twice with dielectric-dependent PBE0, 6 runs (113 atoms): 261 to 456 s each on 16 vCPUs (AMD EPYC, Intel Xeon).", "melt and quench of the film with PET-MAD, 16 runs (144 atoms): 1,112 to 2,999 s each on 4 vCPUs (AMD EPYC, Intel Xeon).", "relaxation of the sheet on the film with PET-MAD and D3, 16 runs (180 atoms): 383 to 967 s each on 4 vCPUs (AMD EPYC, Intel Xeon).", "r²SCAN+rVV10 relaxation of the stack in our DFT code, 16 runs (180 atoms): 77 to 222 s each on 16 vCPUs (AMD EPYC, Intel Xeon)."]}